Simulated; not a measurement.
{"material": "In₀.₃₁₂₅Al₀.₆₈₇₅As/Cd₀.₁₂₅Mg₀.₈₇₅Se on InP(110)", "family": "junctions between semiconductors of different families", "design": {"substrate": "InP", "face": "110", "first": "In0.3125Al0.6875As", "second": "Cd0.125Mg0.875Se"}, "junction": "In₀.₃₁₂₅Al₀.₆₈₇₅As/Cd₀.₁₂₅Mg₀.₈₇₅Se on InP(110)", "substrate": "InP", "face": "110", "method": "VASP. Each layer is strained to the substrate's lattice and relaxed in r²SCAN+rVV10. Its band edges are HSE06's, plus the shift that spin–orbit coupling gives the valence edge in r²SCAN. A superlattice of the two, relaxed in r²SCAN, lines them up. An alloy's conduction edge is the centre of its lowest unfolded valley. Its valence edge comes from the centre of its cell's three top levels, split again by the standard three-band formula, with its parents' calculated splitting under this strain and the cell's own strength of spin–orbit coupling.", "check_against_measurements": {"summary": "Against 14 measured junctions between families, the barrier for holes missed by 0.38 eV on average and by up to 0.75. Ten have germanium or its tin alloy as one side, six of them from one laboratory, and all ten steps came out too large in size. Only two join a III–V to a II–VI, and both came out about 0.2 eV too small. The other two, with silicon and copper chloride, came out 0.6 eV too small, and silicon-rich layers were left out of these rules after that was seen. Ten were measured on (001), where the offset depends on the interface's make-up, and all were calculated on (110). Barriers for electrons missed by 0.34 on average, their changes were no better than predicting none, and the gaps weren't scored.", "properties": {"barrier for holes": {"bar": "missed, with values 0.38 eV off on average against a bar of 0.34, though its error in a change is 0.17 where predicting no change has 0.49", "least_change_taken_as_resolved": "0.65 eV"}}, "failed": {"barrier for electrons": "an error in a change of 0.34 eV, against a bar of 0.17 and 0.33 for predicting no change"}}, "limits": "The atoms are at rest and the interfaces abrupt. Each layer is taken as coherent and uniform, whether or not it could be grown so. This method's gaps are mostly too small, by up to about 0.3 eV in cubic III–V compounds, 0.5 in cubic II–VI ones and 0.9 in ZnO, so it can close a narrow gap that is really open. Real interfaces between families mix and dope each other, which is left out. Against the centre of the top levels in cells of 256 atoms, in r²SCAN without spin–orbit coupling, an alloy's valence edge was mostly within 0.04 eV, but up to 0.12 too low in alloys of very unlike anions, whose highest, partly localised level lay up to 0.18 above it. The small cell also mixes the valleys, so the conduction edge can lie 0.3 eV above the cell's lowest level, and is then uncertain by about 0.1.", "definition": "A barrier is the step in energy that a carrier meets in passing from the first layer into the second, as the mean of the superlattice's two interfaces. For electrons it is the second layer's conduction edge less the first's, and for holes the first layer's valence edge less the second's.", "barriers_eV": {"HSE06": {"electrons": 0.042, "holes": 1.522}, "HSE06 with spin–orbit coupling": {"electrons": 0.042, "holes": 1.481}}, "alignment_as_calculated": "of type I, with both carriers in the first layer, though its smaller barrier is near enough to zero for the method's error to change the type", "first_layer": {"material": "In0.3125Al0.6875As", "cell": "one special quasirandom structure of 32 atoms", "unstrained_a_by_Vegards_law_A": 5.797, "mean_strain_in_plane_percent": 1.52, "strain_along_growth_axis_percent": -1.04, "mean_tensile_stress_in_plane_GPa": 2.3, "mean_bond_lengths_A": {"Al–As": 2.485, "In–As": 2.626}, "band_gap_eV": {"HSE06": 1.691, "HSE06 with spin–orbit coupling": 1.633}, "HSE06_valleys_above_conduction_edge_eV": {"Γ": [0.0], "X": [0.28, 0.28, 0.25], "Δ": [0.38, 0.38, 0.35], "L": [0.4, 0.38, 0.58, 0.58]}, "splitting_of_top_two_valence_bands_from_its_parents_under_this_strain_eV": 0.132, "small_cells_own_highest_level_above_the_valence_edge_eV": 0.027, "structure_before_relaxing": {"cell_A": [[8.323, 0.0, 0.0], [0.0, 11.77, 0.0], [0.0, 0.0, 8.124]], "symbols": ["In", "As", "Al", "As", "In", "As", "In", "As", "Al", "As", "In", "As", "Al", "As", "Al", "As", "In", "As", "Al", "As", "Al", "As", "Al", "As", "Al", "As", "Al", "As", "Al", "As", "Al", "As"], "positions_A": [[0.0, 0.0, 1.016], [0.0, 1.471, 3.047], [2.081, 2.942, 3.047], [2.081, 4.414, 1.016], [0.0, 0.0, 5.078], [0.0, 1.471, 7.109], [2.081, 2.942, 7.109], [2.081, 4.414, 5.078], [0.0, 5.885, 1.016], [0.0, 7.356, 3.047], [2.081, 8.828, 3.047], [2.081, 10.299, 1.016], [0.0, 5.885, 5.078], [0.0, 7.356, 7.109], [2.081, 8.828, 7.109], [2.081, 10.299, 5.078], [4.161, 0.0, 1.016], [4.161, 1.471, 3.047], [6.242, 2.942, 3.047], [6.242, 4.414, 1.016], [4.161, 0.0, 5.078], [4.161, 1.471, 7.109], [6.242, 2.942, 7.109], [6.242, 4.414, 5.078], [4.161, 5.885, 1.016], [4.161, 7.356, 3.047], [6.242, 8.828, 3.047], [6.242, 10.299, 1.016], [4.161, 5.885, 5.078], [4.161, 7.356, 7.109], [6.242, 8.828, 7.109], [6.242, 10.299, 5.078]]}, "structure_after_relaxing": {"cell_A": [[8.323, 0.0, 0.0], [0.0, 11.77, 0.0], [0.0, 0.0, 8.113]], "symbols": ["In", "As", "Al", "As", "In", "As", "In", "As", "Al", "As", "In", "As", "Al", "As", "Al", "As", "In", "As", "Al", "As", "Al", "As", "Al", "As", "Al", "As", "Al", "As", "Al", "As", "Al", "As"], "positions_A": [[-0.037, -0.014, 1.025], [0.004, 1.664, 3.045], [2.097, 3.018, 3.057], [2.089, 4.537, 1.107], [-0.032, -0.019, 5.061], [-0.108, 1.592, 7.1], [2.103, 3.002, 7.086], [2.083, 4.558, 4.977], [-0.032, 5.878, 1.009], [-0.11, 7.276, 3.053], [2.095, 8.736, 3.063], [2.078, 10.219, 0.919], [-0.03, 5.876, 5.074], [0.001, 7.341, 7.084], [2.096, 8.752, 7.077], [2.182, 10.311, 5.165], [4.195, -0.013, 1.023], [4.162, 1.574, 3.138], [6.228, 3.007, 3.057], [6.227, 4.429, 1.002], [4.195, -0.005, 5.065], [4.276, 1.502, 7.004], [6.225, 3.005, 7.085], [6.24, 4.45, 5.084], [4.188, 5.873, 1.009], [4.272, 7.253, 3.043], [6.226, 8.74, 3.06], [6.241, 10.106, 1.025], [4.19, 5.874, 5.074], [4.16, 7.319, 7.096], [6.226, 8.74, 7.079], [6.141, 10.199, 5.058]]}}, "second_layer": {"material": "Cd0.125Mg0.875Se", "cell": "one special quasirandom structure of 32 atoms", "unstrained_a_by_Vegards_law_A": 5.957, "mean_strain_in_plane_percent": -1.21, "strain_along_growth_axis_percent": 1.11, "mean_tensile_stress_in_plane_GPa": -0.9, "mean_bond_lengths_A": {"Cd–Se": 2.636, "Mg–Se": 2.559}, "band_gap_eV": {"HSE06": 3.255, "HSE06 with spin–orbit coupling": 3.155}, "HSE06_valleys_above_conduction_edge_eV": {"Γ": [0.0], "X": [0.9, 0.91, 0.86], "Δ": [1.08, 1.08, 1.04], "L": [1.68, 1.68, 1.57, 1.56]}, "splitting_of_top_two_valence_bands_from_its_parents_under_this_strain_eV": 0.07, "small_cells_own_highest_level_above_the_valence_edge_eV": 0.01, "structure_before_relaxing": {"cell_A": [[8.323, 0.0, 0.0], [0.0, 11.77, 0.0], [0.0, 0.0, 8.486]], "symbols": ["Cd", "Se", "Mg", "Se", "Mg", "Se", "Cd", "Se", "Mg", "Se", "Mg", "Se", "Mg", "Se", "Mg", "Se", "Mg", "Se", "Mg", "Se", "Mg", "Se", "Mg", "Se", "Mg", "Se", "Mg", "Se", "Mg", "Se", "Mg", "Se"], "positions_A": [[0.0, 0.0, 1.061], [0.0, 1.471, 3.182], [2.081, 2.942, 3.182], [2.081, 4.414, 1.061], [0.0, 0.0, 5.304], [0.0, 1.471, 7.425], [2.081, 2.942, 7.425], [2.081, 4.414, 5.304], [0.0, 5.885, 1.061], [0.0, 7.356, 3.182], [2.081, 8.828, 3.182], [2.081, 10.299, 1.061], [0.0, 5.885, 5.304], [0.0, 7.356, 7.425], [2.081, 8.828, 7.425], [2.081, 10.299, 5.304], [4.161, 0.0, 1.061], [4.161, 1.471, 3.182], [6.242, 2.942, 3.182], [6.242, 4.414, 1.061], [4.161, 0.0, 5.304], [4.161, 1.471, 7.425], [6.242, 2.942, 7.425], [6.242, 4.414, 5.304], [4.161, 5.885, 1.061], [4.161, 7.356, 3.182], [6.242, 8.828, 3.182], [6.242, 10.299, 1.061], [4.161, 5.885, 5.304], [4.161, 7.356, 7.425], [6.242, 8.828, 7.425], [6.242, 10.299, 5.304]]}, "structure_after_relaxing": {"cell_A": [[8.323, 0.0, 0.0], [0.0, 11.77, 0.0], [0.0, 0.0, 8.518]], "symbols": ["Cd", "Se", "Mg", "Se", "Mg", "Se", "Cd", "Se", "Mg", "Se", "Mg", "Se", "Mg", "Se", "Mg", "Se", "Mg", "Se", "Mg", "Se", "Mg", "Se", "Mg", "Se", "Mg", "Se", "Mg", "Se", "Mg", "Se", "Mg", "Se"], "positions_A": [[-0.01, 0.01, 1.072], [-0.004, 1.497, 3.253], [2.088, 2.951, 3.207], [2.081, 4.441, 1.127], [-0.002, -0.021, 5.312], [-0.05, 1.462, 7.392], [2.102, 2.974, 7.452], [2.081, 4.46, 5.271], [-0.004, 5.909, 1.077], [-0.003, 7.354, 3.194], [2.082, 8.827, 3.183], [2.133, 10.246, 1.054], [-0.007, 5.92, 5.322], [0.0, 7.34, 7.461], [2.082, 8.826, 7.439], [2.081, 10.27, 5.314], [4.161, 0.025, 1.078], [4.161, 1.454, 3.207], [6.232, 2.962, 3.201], [6.241, 4.405, 1.07], [4.163, -0.016, 5.319], [4.228, 1.417, 7.449], [6.24, 2.995, 7.441], [6.239, 4.424, 5.316], [4.165, 5.911, 1.08], [4.163, 7.343, 3.205], [6.239, 8.826, 3.185], [6.18, 10.234, 1.059], [4.164, 5.914, 5.335], [4.16, 7.335, 7.462], [6.241, 8.826, 7.44], [6.241, 10.262, 5.313]]}}, "superlattice_before_relaxing": {"cell_A": [[8.323, 0.0, 0.0], [0.0, 11.77, 0.0], [0.0, 0.0, 33.262]], "symbols": ["In", "As", "Al", "As", "In", "As", "In", "As", "Al", "As", "In", "As", "Al", "As", "Al", "As", "In", "As", "Al", "As", "Al", "As", "Al", "As", "Al", "As", "Al", "As", "Al", "As", "Al", "As", "In", "As", "Al", "As", "In", "As", "In", "As", "Al", "As", "In", "As", "Al", "As", "Al", "As", "In", "As", "Al", "As", "Al", "As", "Al", "As", "Al", "As", "Al", "As", "Al", "As", "Al", "As", "Cd", "Se", "Mg", "Se", "Mg", "Se", "Cd", "Se", "Mg", "Se", "Mg", "Se", "Mg", "Se", "Mg", "Se", "Mg", "Se", "Mg", "Se", "Mg", "Se", "Mg", "Se", "Mg", "Se", "Mg", "Se", "Mg", "Se", "Mg", "Se", "Cd", "Se", "Mg", "Se", "Mg", "Se", "Cd", "Se", "Mg", "Se", "Mg", "Se", "Mg", "Se", "Mg", "Se", "Mg", "Se", "Mg", "Se", "Mg", "Se", "Mg", "Se", "Mg", "Se", "Mg", "Se", "Mg", "Se", "Mg", "Se"], "positions_A": [[8.286, 11.756, 1.025], [0.004, 1.664, 3.045], [2.097, 3.018, 3.057], [2.089, 4.537, 1.107], [8.291, 11.751, 5.061], [8.215, 1.592, 7.1], [2.103, 3.002, 7.086], [2.083, 4.558, 4.977], [8.291, 5.878, 1.009], [8.213, 7.276, 3.053], [2.095, 8.736, 3.063], [2.078, 10.219, 0.919], [8.293, 5.876, 5.074], [0.001, 7.341, 7.084], [2.096, 8.752, 7.077], [2.182, 10.311, 5.165], [4.195, 11.757, 1.023], [4.162, 1.574, 3.138], [6.228, 3.007, 3.057], [6.227, 4.429, 1.002], [4.195, 11.765, 5.065], [4.276, 1.502, 7.004], [6.225, 3.005, 7.085], [6.24, 4.45, 5.084], [4.188, 5.873, 1.009], [4.272, 7.253, 3.043], [6.226, 8.74, 3.06], [6.241, 10.106, 1.025], [4.19, 5.874, 5.074], [4.16, 7.319, 7.096], [6.226, 8.74, 7.079], [6.141, 10.199, 5.058], [8.286, 11.756, 9.138], [0.004, 1.664, 11.158], [2.097, 3.018, 11.17], [2.089, 4.537, 9.22], [8.291, 11.751, 13.174], [8.215, 1.592, 15.212], [2.103, 3.002, 15.199], [2.083, 4.558, 13.09], [8.291, 5.878, 9.122], [8.213, 7.276, 11.166], [2.095, 8.736, 11.176], [2.078, 10.219, 9.032], [8.293, 5.876, 13.187], [0.001, 7.341, 15.197], [2.096, 8.752, 15.19], [2.182, 10.311, 13.278], [4.195, 11.757, 9.136], [4.162, 1.574, 11.251], [6.228, 3.007, 11.17], [6.227, 4.429, 9.115], [4.195, 11.765, 13.178], [4.276, 1.502, 15.117], [6.225, 3.005, 15.198], [6.24, 4.45, 13.196], [4.188, 5.873, 9.122], [4.272, 7.253, 11.156], [6.226, 8.74, 11.173], [6.241, 10.106, 9.138], [4.19, 5.874, 13.187], [4.16, 7.319, 15.209], [6.226, 8.74, 15.192], [6.141, 10.199, 13.171], [8.313, 0.01, 17.298], [8.319, 1.497, 19.479], [2.088, 2.951, 19.433], [2.081, 4.441, 17.353], [8.32, 11.749, 21.538], [8.272, 1.462, 23.618], [2.102, 2.974, 23.678], [2.081, 4.46, 21.497], [8.319, 5.909, 17.303], [8.32, 7.354, 19.42], [2.082, 8.827, 19.409], [2.133, 10.246, 17.28], [8.316, 5.92, 21.548], [0.0, 7.34, 23.687], [2.082, 8.826, 23.664], [2.081, 10.27, 21.54], [4.161, 0.025, 17.304], [4.161, 1.454, 19.433], [6.232, 2.962, 19.427], [6.241, 4.405, 17.296], [4.163, 11.754, 21.545], [4.228, 1.417, 23.675], [6.24, 2.995, 23.667], [6.239, 4.424, 21.542], [4.165, 5.911, 17.305], [4.163, 7.343, 19.431], [6.239, 8.826, 19.411], [6.18, 10.234, 17.285], [4.164, 5.914, 21.561], [4.16, 7.335, 23.688], [6.241, 8.826, 23.666], [6.241, 10.262, 21.538], [8.313, 0.01, 25.816], [8.319, 1.497, 27.997], [2.088, 2.951, 27.952], [2.081, 4.441, 25.871], [8.32, 11.749, 30.056], [8.272, 1.462, 32.137], [2.102, 2.974, 32.196], [2.081, 4.46, 30.015], [8.319, 5.909, 25.821], [8.32, 7.354, 27.938], [2.082, 8.827, 27.927], [2.133, 10.246, 25.798], [8.316, 5.92, 30.066], [0.0, 7.34, 32.205], [2.082, 8.826, 32.183], [2.081, 10.27, 30.058], [4.161, 0.025, 25.822], [4.161, 1.454, 27.951], [6.232, 2.962, 27.945], [6.241, 4.405, 25.814], [4.163, 11.754, 30.063], [4.228, 1.417, 32.193], [6.24, 2.995, 32.185], [6.239, 4.424, 30.06], [4.165, 5.911, 25.824], [4.163, 7.343, 27.949], [6.239, 8.826, 27.929], [6.18, 10.234, 25.803], [4.164, 5.914, 30.079], [4.16, 7.335, 32.206], [6.241, 8.826, 32.184], [6.241, 10.262, 30.057]]}, "superlattice_after_relaxing": {"cell_A": [[8.323, 0.0, 0.0], [0.0, 11.77, 0.0], [0.0, 0.0, 33.262]], "symbols": ["In", "As", "Al", "As", "In", "As", "In", "As", "Al", "As", "In", "As", "Al", "As", "Al", "As", "In", "As", "Al", "As", "Al", "As", "Al", "As", "Al", "As", "Al", "As", "Al", "As", "Al", "As", "In", "As", "Al", "As", "In", "As", "In", "As", "Al", "As", "In", "As", "Al", "As", "Al", "As", "In", "As", "Al", "As", "Al", "As", "Al", "As", "Al", "As", "Al", "As", "Al", "As", "Al", "As", "Cd", "Se", "Mg", "Se", "Mg", "Se", "Cd", "Se", "Mg", "Se", "Mg", "Se", "Mg", "Se", "Mg", "Se", "Mg", "Se", "Mg", "Se", "Mg", "Se", "Mg", "Se", "Mg", "Se", "Mg", "Se", "Mg", "Se", "Mg", "Se", "Cd", "Se", "Mg", "Se", "Mg", "Se", "Cd", "Se", "Mg", "Se", "Mg", "Se", "Mg", "Se", "Mg", "Se", "Mg", "Se", "Mg", "Se", "Mg", "Se", "Mg", "Se", "Mg", "Se", "Mg", "Se", "Mg", "Se", "Mg", "Se"], "positions_A": [[8.303, 11.809, 1.091], [0.001, 1.788, 3.034], [2.099, 3.129, 3.072], [2.087, 4.58, 1.093], [8.29, 11.852, 5.052], [8.214, 1.691, 7.1], [2.102, 3.103, 7.099], [2.082, 4.667, 4.992], [8.284, 5.869, 1.113], [8.218, 7.394, 3.055], [2.098, 8.863, 3.053], [2.079, 10.316, 0.89], [8.295, 5.992, 5.08], [0.002, 7.452, 7.091], [2.097, 8.861, 7.099], [2.183, 10.414, 5.179], [4.178, 11.802, 1.129], [4.164, 1.699, 3.162], [6.227, 3.131, 3.088], [6.236, 4.482, 1.03], [4.195, 11.869, 5.084], [4.278, 1.607, 7.023], [6.227, 3.112, 7.108], [6.241, 4.564, 5.114], [4.2, 5.87, 1.087], [4.268, 7.365, 3.033], [6.226, 8.864, 3.07], [6.243, 10.228, 1.052], [4.189, 5.988, 5.074], [4.159, 7.428, 7.099], [6.226, 8.846, 7.1], [6.139, 10.299, 5.082], [8.288, 11.863, 9.154], [0.005, 1.778, 11.175], [2.096, 3.135, 11.187], [2.09, 4.645, 9.231], [8.289, 11.874, 13.202], [8.216, 1.645, 15.301], [2.128, 2.971, 15.12], [2.085, 4.666, 13.126], [8.293, 5.984, 9.124], [8.214, 7.371, 11.166], [2.095, 8.838, 11.219], [2.079, 10.32, 9.066], [8.292, 5.999, 13.203], [0.003, 7.496, 15.155], [2.105, 8.825, 15.149], [2.186, 10.452, 13.309], [4.194, 11.864, 9.162], [4.162, 1.694, 11.27], [6.23, 3.123, 11.195], [6.229, 4.538, 9.136], [4.2, 11.902, 13.208], [4.293, 1.502, 15.239], [6.213, 3.015, 15.174], [6.242, 4.549, 13.24], [4.188, 5.979, 9.122], [4.273, 7.351, 11.155], [6.228, 8.842, 11.183], [6.241, 10.214, 9.154], [4.195, 5.99, 13.196], [4.159, 7.442, 15.174], [6.218, 8.809, 15.105], [6.139, 10.335, 13.158], [8.306, -0.03, 17.254], [8.321, 1.386, 19.51], [2.089, 2.842, 19.421], [2.085, 4.409, 17.382], [8.318, 11.647, 21.554], [8.266, 1.364, 23.623], [2.096, 2.883, 23.662], [2.085, 4.363, 21.474], [8.313, 5.904, 17.223], [8.312, 7.241, 19.421], [2.077, 8.704, 19.415], [2.12, 10.114, 17.25], [8.306, 5.805, 21.541], [-0.004, 7.238, 23.671], [2.083, 8.72, 23.642], [2.083, 10.172, 21.522], [4.175, -0.079, 17.265], [4.162, 1.334, 19.413], [6.232, 2.845, 19.39], [6.229, 4.338, 17.251], [4.165, 11.663, 21.534], [4.221, 1.314, 23.663], [6.229, 2.889, 23.648], [6.234, 4.305, 21.507], [4.164, 5.905, 17.262], [4.17, 7.251, 19.442], [6.243, 8.715, 19.401], [6.197, 10.084, 17.214], [4.175, 5.81, 21.548], [4.162, 7.23, 23.675], [6.236, 8.725, 23.645], [6.239, 10.164, 21.515], [8.313, -0.098, 25.816], [8.317, 1.393, 27.994], [2.093, 2.845, 27.925], [2.081, 4.354, 25.857], [8.321, 11.632, 30.045], [8.276, 1.416, 32.071], [2.08, 3.021, 32.275], [2.082, 4.363, 29.968], [8.307, 5.814, 25.812], [8.315, 7.254, 27.941], [2.085, 8.718, 27.904], [2.135, 10.133, 25.776], [8.313, 5.79, 30.051], [-0.007, 7.166, 32.26], [2.077, 8.711, 32.16], [2.082, 10.142, 30.025], [4.163, -0.09, 25.802], [4.163, 1.341, 27.927], [6.227, 2.859, 27.912], [6.239, 4.304, 25.787], [4.161, 11.646, 30.042], [4.208, 1.413, 32.097], [6.244, 2.963, 32.182], [6.237, 4.325, 30.01], [4.174, 5.814, 25.816], [4.167, 7.242, 27.949], [6.236, 8.727, 27.933], [6.179, 10.118, 25.793], [4.167, 5.792, 30.059], [4.167, 7.181, 32.251], [6.245, 8.731, 32.22], [6.239, 10.138, 30.068]]}, "run_times": ["r²SCAN+rVV10 relaxation of a strained layer in VASP, 2 runs (32 atoms): 1,085 to 3,197 s each on 16 vCPUs (AMD EPYC).", "r²SCAN and HSE06 levels of a strained layer in VASP, 2 runs (32 atoms): 724 to 1,035 s each on 16 vCPUs (AMD EPYC).", "r²SCAN levels of a strained layer, without and with spin–orbit coupling, in VASP, 2 runs (32 atoms): 397 to 571 s each on 16 vCPUs (AMD EPYC).", "r²SCAN relaxation of the superlattice in VASP (128 atoms): 2,154 s on 60 vCPUs (AMD EPYC)."]}